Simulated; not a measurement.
{"subject": "A step of wet etching: the Ge–F bond of [GeF₅–F]²⁻, attacked in water by H₃O⁺ (hydrolysis), with 3 further water molecules", "context": "The molecule can be a dissolved product of etching. The etchant is met in acid baths. Clusters and etchants are crossed systematically, so this needn't be a workable etch, and one step's rate isn't a film's etch rate.", "cluster_smiles": "[F][Ge-2:1]([F])([F])([F])([F])[F:2]", "etchant_smiles": "[OH3+:3]", "numbered_atoms": "1 is the centre, 2 leaves it, and 3 or an atom like it attacks. Protons on N, O, S and halogens are free to move, so the names are of the starting forms.", "total_charge": -1, "method": {"search": "A learned potential (OrbMol-v2), with a correction for the solvent that we fitted to DFT, searched at random for the complexes, intermediates and saddles, with protons passing directly or by way of the other molecules. It kept only paths on which the named etchant breaks the named bond, though a water may bind the centre too, and which leave the cluster's other bonds whole. So an attack by another of the molecules, on another bond or on a capping group may be faster. Most of that search ran on a quicker network that we taught to copy the potential, which then refined the lowest. All structures are closed shells, so no path by way of radicals, or of the solid's own electrons and holes, was searched.", "structures_and_vibrations": "B3LYP-D4 in PySCF, in a C-PCM continuum of water with SMD's radii (but at least 2 Å for metals), then converged the lowest candidates, followed each saddle downhill to both its ends by relaxations in short steps, and gave the vibrations, by differences of its forces. Its basis is def2-SVP on H to F, and def2-TZVP on heavier atoms without the main groups' f functions, with diffuse functions on N, chalcogens and halogens. Every structure, vibration and energy here is from DFT or beyond. ", "energies": "Final energies are single points by PySCF, in the def2-TZVPD basis with density fitting, in SMD's continuum of water at 25 °C, with SMD18's radii for Br and I and at least 2 Å for each metal. Elements past Kr have def2's scalar-relativistic core potentials, and there is no other relativity, no spin–orbit coupling and no counterpoise correction. The second continuum is C-PCM, with 1.2 times the van der Waals radii (1.32 Å for H, and at least 2.4 Å for metals) and no surface tensions. The values in a vacuum are on the same structures. There most ions with two or more negative charges don't bind their last electrons, which only the basis holds in. CCSD(T) is a composite estimate of its basis limit in a vacuum, with ωB97M-V's solvation energy added: Hartree–Fock in quadruple zeta, MP2's correlation extrapolated from triple and quadruple zeta (both by PySCF), and Psi4's DLPNO-CCSD(T) less its local MP2 in triple zeta, with its normal cut-offs, but for a tight one on pairs and looser ones on triples. The bases are jun-cc-pV(n+d)Z for H, B to F and Al to Cl, cc-pwCVnZ for the d block, and aug-cc-pwCVnZ less its highest diffuse shell for the heavier p block, with core potentials from Cu on. The d block's outer cores and the heavier p block's d shells are correlated, and other cores are frozen. On 14 small reactions of ours, the local approximation was 0.014 eV (0.6% of their mean size) from canonical CCSD(T) on average, and at most 0.04 eV (3%), and bound every complex a little too weakly.", "charges_and_bond_orders": "Charges, Wiberg's bond orders (both in intrinsic atomic orbitals) and frontier levels are ωB97M-V's in SMD. Atoms are numbered by their lines in that point's own structure, and angles are in degrees.", "free_energies": "A free energy adds to each method's energy the zero-point and thermal terms of a rigid rotor and harmonic oscillator, with Grimme's free-rotor entropy for soft modes, at 1 mol/L. Each state is the lowest arrangement that was found for it, with no symmetry number or entropy of conformers, so values are for one bond. Changes of conformer and of hydrogen bonds, the moves of protons away from an intermediate's centre or within the reactants' and products' complexes, and a metal's uptake of water are all taken to be fast.", "barriers_and_rates": "The barrier is the largest rise in free energy along the path, from the separate reactants, their complex, or any intermediate that is reached before that rise's top. B3LYP-D4, with estimated thermal terms, judges which minima off the path are so reached. But where such a minimum seemed deep enough to raise the barrier, and its way in lay within about 30 kJ/mol of that top, ωB97M-V at 25 °C settles it for all methods. Every method's barrier is along the path that is lowest by ωB97M-V, which needn't be its own lowest. Rates are Eyring's, with no tunnelling or recrossing. The continuum is that of pure water at 25 °C at every temperature, which is a rough stand-in for a hot or concentrated bath, and its own entropy is counted in the energy. Bringing molecules together costs a gas's entropy here, so a barrier from the separate reactants probably grows too fast with temperature, by roughly 15 kJ/mol in 100 K, and these rates give no reliable activation energy."}, "known_errors": "These calculations missed their check against measurements, in every method. On 31 measured rates of molecules in water, ωB97M-V's barriers are 13 kJ/mol (17%) off on average, which is over a hundredfold in rate. It orders 49 of 53 clearly different pairs of molecules' rates rightly, but its differences are about as far off as the measured ones are large. Against 19 etch rates of Si, Ge and their compounds, each taken as one site's barrier, it's 27 kJ/mol (30%) off, and orders only 16 of 21 clear pairs rightly, so it doesn't predict selectivities. Its 22 activation energies are 30 kJ/mol (51%) too low on average. No molecule tested an oxidation, fluoride's attack on Si, or any bond of Si or Ge but Si–O, and nothing tested HfO₂, ZrO₂, a low-k film or any III–V compound but AlN. Water's own path also runs in such a bath, so a barrier above water's doesn't mean that this etchant slows the step. In our own tests, three new searches in place of the one, with an earlier and less thorough way of following them up, moved 102 barriers by 4 kJ/mol (6%) on average, 13 of them by over 10, and by at most 26. Converging and vibrating the structures again in a triple-zeta basis on every atom moved 21 smaller cases' barriers by 1.2 kJ/mol (1.4%) on average, and by at most 4. The forces leave out the grid's response. Adding it, on a finer grid, moved 34 structures' free energies by 0.3 kJ/mol on average (0.4% of a typical barrier), and by at most 3.", "separate_reactants": {"about": "The zero of every level is the cluster alone at 1 mol/L, and the etchant together with its waters at 1 mol/L, each in the continuum.", "cluster": {"centre": "Ge2", "centre's_charge": 1.89, "centre's_neighbours": [{"atoms": "Ge2–F7", "group": "F, which leaves", "length_ang": 1.834, "bond_order": 0.51, "charge": -0.65, "hydrogen_bonds_accepted": 0}, {"atoms": "Ge2–F1", "group": "F", "length_ang": 1.834, "bond_order": 0.51, "charge": -0.65, "hydrogen_bonds_accepted": 0, "angle_from_the_leaving_atom": 90}, {"atoms": "Ge2–F3", "group": "F", "length_ang": 1.835, "bond_order": 0.51, "charge": -0.65, "hydrogen_bonds_accepted": 0, "angle_from_the_leaving_atom": 180}, {"atoms": "Ge2–F4", "group": "F", "length_ang": 1.834, "bond_order": 0.51, "charge": -0.65, "hydrogen_bonds_accepted": 0, "angle_from_the_leaving_atom": 90}, {"atoms": "Ge2–F5", "group": "F", "length_ang": 1.834, "bond_order": 0.51, "charge": -0.65, "hydrogen_bonds_accepted": 0, "angle_from_the_leaving_atom": 90}, {"atoms": "Ge2–F6", "group": "F", "length_ang": 1.834, "bond_order": 0.51, "charge": -0.65, "hydrogen_bonds_accepted": 0, "angle_from_the_leaving_atom": 90}], "highest_filled_eV": -11.81, "lowest_empty_eV": 0.972}, "etchant_with_its_waters": {"molecules": "H₃O⁺ + 3 H₂O", "highest_filled_eV": -12.24, "imaginary_modes_counted_as_real_per_cm": ["30i"]}}, "mechanism": "dissociative: the bond breaks before the new group binds", "lowest_path_found": [{"point": "the reactants' complex", "molecules": "GeF₆²⁻ + H₃O⁺ + 3 H₂O", "free_energy_at_25_C_kJ_per_mol": {"ωB97M-V": 2.8, "PBE0-D3(BJ)": -2.1, "r²SCAN-D4": -7.9, "LC-ωPBE-D3(BJ)": 8.3, "ωB97M-V in C-PCM": -3.3}, "energy_without_thermal_terms_by_ωB97M-V_kJ_per_mol": -65.0, "centre": "Ge2", "centre's_charge": 1.9, "centre's_neighbours": [{"atoms": "Ge2–F7", "group": "F, which leaves", "length_ang": 1.847, "bond_order": 0.48, "charge": -0.6, "hydrogen_bonds_accepted": 1}, {"atoms": "Ge2–F1", "group": "F", "length_ang": 1.846, "bond_order": 0.48, "charge": -0.6, "hydrogen_bonds_accepted": 1, "angle_from_the_leaving_atom": 89}, {"atoms": "Ge2–F3", "group": "F", "length_ang": 1.817, "bond_order": 0.53, "charge": -0.63, "hydrogen_bonds_accepted": 0, "angle_from_the_leaving_atom": 178}, {"atoms": "Ge2–F4", "group": "F", "length_ang": 1.847, "bond_order": 0.48, "charge": -0.6, "hydrogen_bonds_accepted": 1, "angle_from_the_leaving_atom": 89}, {"atoms": "Ge2–F5", "group": "F", "length_ang": 1.818, "bond_order": 0.53, "charge": -0.63, "hydrogen_bonds_accepted": 0, "angle_from_the_leaving_atom": 90}, {"atoms": "Ge2–F6", "group": "F", "length_ang": 1.817, "bond_order": 0.53, "charge": -0.63, "hydrogen_bonds_accepted": 0, "angle_from_the_leaving_atom": 90}]}, {"point": "saddle 1", "what": "Between the two ends of its descents, Ge2–F7 breaks and H13 moves from O8 to F7.", "unstable_mode_per_cm": "52i", "that_mode_mostly_changes": ["Ge2–F7"], "free_energy_at_25_C_kJ_per_mol": {"ωB97M-V": 64.5, "PBE0-D3(BJ)": 57.6, "r²SCAN-D4": 56.7, "LC-ωPBE-D3(BJ)": 70.0, "ωB97M-V in C-PCM": 50.0}, "energy_without_thermal_terms_by_ωB97M-V_kJ_per_mol": 7.3, "centre": "Ge2", "centre's_charge": 1.96, "centre's_neighbours": [{"atoms": "Ge2–F7", "group": "FH, which leaves", "length_ang": 3.245, "bond_order": 0, "charge": -0.58, "hydrogen_bonds_accepted": 1}, {"atoms": "Ge2–F1", "group": "F", "length_ang": 1.767, "bond_order": 0.61, "charge": -0.57, "hydrogen_bonds_accepted": 0, "angle_from_the_leaving_atom": 72}, {"atoms": "Ge2–F3", "group": "F", "length_ang": 1.807, "bond_order": 0.55, "charge": -0.59, "hydrogen_bonds_accepted": 1, "angle_from_the_leaving_atom": 88}, {"atoms": "Ge2–F4", "group": "F", "length_ang": 1.767, "bond_order": 0.61, "charge": -0.58, "hydrogen_bonds_accepted": 0, "angle_from_the_leaving_atom": 68}, {"atoms": "Ge2–F5", "group": "F", "length_ang": 1.812, "bond_order": 0.55, "charge": -0.58, "hydrogen_bonds_accepted": 1, "angle_from_the_leaving_atom": 82}, {"atoms": "Ge2–F6", "group": "F", "length_ang": 1.757, "bond_order": 0.62, "charge": -0.58, "hydrogen_bonds_accepted": 0, "angle_from_the_leaving_atom": 176}], "other_changing_bonds": [{"atoms": "F7–H13", "length_ang": 1.059, "bond_order": 0.49}, {"atoms": "O8–H13", "length_ang": 1.324, "bond_order": 0.33}]}, {"point": "intermediate 1", "what": "an intermediate with the bond broken and nothing in its place", "molecules": "GeF₅⁻ + HF + 4 H₂O", "free_energy_at_25_C_kJ_per_mol": {"ωB97M-V": 61.4, "PBE0-D3(BJ)": 48.3, "r²SCAN-D4": 54.4, "LC-ωPBE-D3(BJ)": 64.1, "ωB97M-V in C-PCM": 45.5}, "energy_without_thermal_terms_by_ωB97M-V_kJ_per_mol": 5.1, "centre": "Ge2", "centre's_charge": 1.98, "centre's_neighbours": [{"atoms": "Ge2–F7", "group": "FH, which leaves", "length_ang": 5.183, "bond_order": 0, "charge": -0.59, "hydrogen_bonds_accepted": 1}, {"atoms": "Ge2–F1", "group": "F", "length_ang": 1.771, "bond_order": 0.6, "charge": -0.56, "hydrogen_bonds_accepted": 1, "angle_from_the_leaving_atom": 48}, {"atoms": "Ge2–F3", "group": "F", "length_ang": 1.791, "bond_order": 0.58, "charge": -0.6, "hydrogen_bonds_accepted": 0, "angle_from_the_leaving_atom": 128}, {"atoms": "Ge2–F4", "group": "F", "length_ang": 1.812, "bond_order": 0.54, "charge": -0.58, "hydrogen_bonds_accepted": 1, "angle_from_the_leaving_atom": 51}, {"atoms": "Ge2–F5", "group": "F", "length_ang": 1.77, "bond_order": 0.6, "charge": -0.56, "hydrogen_bonds_accepted": 1, "angle_from_the_leaving_atom": 89}, {"atoms": "Ge2–F6", "group": "F", "length_ang": 1.76, "bond_order": 0.63, "charge": -0.57, "hydrogen_bonds_accepted": 0, "angle_from_the_leaving_atom": 133}]}, {"point": "saddle 2", "what": "Between the two ends of its descents, Ge2–O10 forms.", "unstable_mode_per_cm": "76i", "that_mode_mostly_changes": ["Ge2–O10"], "free_energy_at_25_C_kJ_per_mol": {"ωB97M-V": 67.3, "PBE0-D3(BJ)": 57.4, "r²SCAN-D4": 60.1, "LC-ωPBE-D3(BJ)": 71.0, "ωB97M-V in C-PCM": 50.1}, "energy_without_thermal_terms_by_ωB97M-V_kJ_per_mol": 10.0, "centre": "Ge2", "centre's_charge": 1.96, "centre's_neighbours": [{"atoms": "Ge2–F7", "group": "FH, which leaves", "length_ang": 5.181, "bond_order": 0, "charge": -0.59, "hydrogen_bonds_accepted": 1}, {"atoms": "Ge2–F1", "group": "F", "length_ang": 1.778, "bond_order": 0.59, "charge": -0.57, "hydrogen_bonds_accepted": 1, "angle_from_the_leaving_atom": 63}, {"atoms": "Ge2–F3", "group": "F", "length_ang": 1.79, "bond_order": 0.58, "charge": -0.6, "hydrogen_bonds_accepted": 0, "angle_from_the_leaving_atom": 132}, {"atoms": "Ge2–F4", "group": "F", "length_ang": 1.814, "bond_order": 0.54, "charge": -0.58, "hydrogen_bonds_accepted": 1, "angle_from_the_leaving_atom": 40}, {"atoms": "Ge2–F5", "group": "F", "length_ang": 1.769, "bond_order": 0.61, "charge": -0.58, "hydrogen_bonds_accepted": 0, "angle_from_the_leaving_atom": 89}, {"atoms": "Ge2–F6", "group": "F", "length_ang": 1.758, "bond_order": 0.62, "charge": -0.58, "hydrogen_bonds_accepted": 0, "angle_from_the_leaving_atom": 130}, {"atoms": "Ge2–O10", "group": "OH₂", "length_ang": 3.311, "bond_order": 0.03, "charge": -0.77, "hydrogen_bonds_accepted": 1, "angle_from_the_leaving_atom": 55}]}, {"point": "the products' complex", "molecules": "GeH₂OF₅⁻ + HF + 3 H₂O", "free_energy_at_25_C_kJ_per_mol": {"ωB97M-V": 12.6, "PBE0-D3(BJ)": 8.4, "r²SCAN-D4": 4.8, "LC-ωPBE-D3(BJ)": 16.8, "ωB97M-V in C-PCM": 1.1}, "energy_without_thermal_terms_by_ωB97M-V_kJ_per_mol": -50.7, "centre": "Ge2", "centre's_charge": 1.88, "centre's_neighbours": [{"atoms": "Ge2–F7", "group": "FH, which leaves", "length_ang": 5.144, "bond_order": 0, "charge": -0.58, "hydrogen_bonds_accepted": 1}, {"atoms": "Ge2–F1", "group": "F", "length_ang": 1.816, "bond_order": 0.53, "charge": -0.63, "hydrogen_bonds_accepted": 0}, {"atoms": "Ge2–F3", "group": "F", "length_ang": 1.814, "bond_order": 0.53, "charge": -0.63, "hydrogen_bonds_accepted": 0}, {"atoms": "Ge2–F4", "group": "F", "length_ang": 1.816, "bond_order": 0.53, "charge": -0.63, "hydrogen_bonds_accepted": 0}, {"atoms": "Ge2–F5", "group": "F", "length_ang": 1.81, "bond_order": 0.54, "charge": -0.62, "hydrogen_bonds_accepted": 0}, {"atoms": "Ge2–F6", "group": "F", "length_ang": 1.85, "bond_order": 0.48, "charge": -0.6, "hydrogen_bonds_accepted": 1}, {"atoms": "Ge2–O9", "group": "OH₂", "length_ang": 1.971, "bond_order": 0.43, "charge": -0.7, "hydrogen_bonds_accepted": 0}]}], "barrier": {"at_25_C_kJ_per_mol": {"ωB97M-V": 67.3, "PBE0-D3(BJ)": 59.8, "r²SCAN-D4": 68.1, "LC-ωPBE-D3(BJ)": 71.0, "ωB97M-V in C-PCM": 53.3}, "range_over_the_methods_kJ_per_mol": 17.7, "that_range_as_percent_of_ωB97M-V's_barrier": 26, "by_ωB97M-V_it_runs": "from the separate reactants to saddle 2", "its_parts_by_ωB97M-V_kJ_per_mol": {"energy_in_a_vacuum": -923.4, "the_continuum": 933.5, "zero_point_energy": 4.3, "thermal_enthalpy": -1.3, "minus_T_times_entropy": 54.3}, "the_same_rise_by_the_structures'_B3LYP-D4_kJ_per_mol": 67.4}, "rates": [{"celsius": 25, "barrier_by_ωB97M-V_kJ_per_mol": 67.3, "log10_of_the_rate_per_second_with_1_mol_per_L_of_etchant": {"ωB97M-V": 1.0, "PBE0-D3(BJ)": 2.3, "r²SCAN-D4": 0.9, "LC-ωPBE-D3(BJ)": 0.3, "ωB97M-V in C-PCM": 3.4}, "log10_of_the_dilute_rate_constant_from_the_separate_reactants_by_ωB97M-V_L_per_mol_s": 1.0}, {"celsius": 80, "barrier_by_ωB97M-V_kJ_per_mol": 77.7, "log10_of_the_rate_per_second_with_1_mol_per_L_of_etchant": {"ωB97M-V": 1.4, "PBE0-D3(BJ)": 2.8, "r²SCAN-D4": 2.4, "LC-ωPBE-D3(BJ)": 0.8, "ωB97M-V in C-PCM": 3.9}}, {"celsius": 160, "barrier_by_ωB97M-V_kJ_per_mol": 92.8, "log10_of_the_rate_per_second_with_1_mol_per_L_of_etchant": {"ωB97M-V": 1.8, "PBE0-D3(BJ)": 3.0, "r²SCAN-D4": 2.6, "LC-ωPBE-D3(BJ)": 1.3, "ωB97M-V in C-PCM": 3.8}}], "another_path": {"mechanism": "dissociative: the bond breaks before the new group binds", "points": ["the reactants' complex", {"point": "saddle 3", "what": "Between the two ends of its descents, Ge2–F7 breaks.", "unstable_mode_per_cm": "63i", "that_mode_mostly_changes": ["Ge2–F7"], "free_energy_at_25_C_kJ_per_mol": {"ωB97M-V": 76.9, "PBE0-D3(BJ)": 68.6, "r²SCAN-D4": 66.3, "LC-ωPBE-D3(BJ)": 80.1, "ωB97M-V in C-PCM": 69.4}, "energy_without_thermal_terms_by_ωB97M-V_kJ_per_mol": 23.0, "centre": "Ge2", "centre's_charge": 1.95, "centre's_neighbours": [{"atoms": "Ge2–F7", "group": "F, which leaves", "length_ang": 3.195, "bond_order": 0.04, "charge": -0.61, "hydrogen_bonds_accepted": 3}, {"atoms": "Ge2–F1", "group": "F", "length_ang": 1.771, "bond_order": 0.61, "charge": -0.58, "hydrogen_bonds_accepted": 0, "angle_from_the_leaving_atom": 71}, {"atoms": "Ge2–F3", "group": "F", "length_ang": 1.777, "bond_order": 0.6, "charge": -0.57, "hydrogen_bonds_accepted": 0, "angle_from_the_leaving_atom": 73}, {"atoms": "Ge2–F4", "group": "F", "length_ang": 1.756, "bond_order": 0.62, "charge": -0.58, "hydrogen_bonds_accepted": 0, "angle_from_the_leaving_atom": 179}, {"atoms": "Ge2–F5", "group": "F", "length_ang": 1.79, "bond_order": 0.58, "charge": -0.6, "hydrogen_bonds_accepted": 0, "angle_from_the_leaving_atom": 83}, {"atoms": "Ge2–F6", "group": "F", "length_ang": 1.819, "bond_order": 0.54, "charge": -0.58, "hydrogen_bonds_accepted": 1, "angle_from_the_leaving_atom": 85}]}, {"point": "intermediate 2", "what": "an intermediate with the bond broken and nothing in its place", "molecules": "GeF₅⁻ + F⁻ + H₃O⁺ + 3 H₂O", "free_energy_at_25_C_kJ_per_mol": {"ωB97M-V": 65.2, "PBE0-D3(BJ)": 53.1, "r²SCAN-D4": 55.9, "LC-ωPBE-D3(BJ)": 66.1, "ωB97M-V in C-PCM": 56.5}, "energy_without_thermal_terms_by_ωB97M-V_kJ_per_mol": 16.1, "centre": "Ge2", "centre's_charge": 1.98, "centre's_neighbours": [{"atoms": "Ge2–F7", "group": "F, which leaves", "length_ang": 4.577, "bond_order": 0, "charge": -0.62, "hydrogen_bonds_accepted": 3}, {"atoms": "Ge2–F1", "group": "F", "length_ang": 1.761, "bond_order": 0.62, "charge": -0.57, "hydrogen_bonds_accepted": 0, "angle_from_the_leaving_atom": 56}, {"atoms": "Ge2–F3", "group": "F", "length_ang": 1.771, "bond_order": 0.6, "charge": -0.56, "hydrogen_bonds_accepted": 1, "angle_from_the_leaving_atom": 69}, {"atoms": "Ge2–F4", "group": "F", "length_ang": 1.76, "bond_order": 0.63, "charge": -0.57, "hydrogen_bonds_accepted": 0, "angle_from_the_leaving_atom": 152}, {"atoms": "Ge2–F5", "group": "F", "length_ang": 1.792, "bond_order": 0.58, "charge": -0.6, "hydrogen_bonds_accepted": 0, "angle_from_the_leaving_atom": 116}, {"atoms": "Ge2–F6", "group": "F", "length_ang": 1.822, "bond_order": 0.53, "charge": -0.58, "hydrogen_bonds_accepted": 1, "angle_from_the_leaving_atom": 63}]}, {"point": "saddle 4", "what": "Between the two ends of its descents, H13 moves from O9 to F7.", "unstable_mode_per_cm": "14i", "that_mode_mostly_changes": ["O9–H13"], "free_energy_at_25_C_kJ_per_mol": {"ωB97M-V": 64.7, "PBE0-D3(BJ)": 53.7, "r²SCAN-D4": 56.5, "LC-ωPBE-D3(BJ)": 67.8, "ωB97M-V in C-PCM": 56.0}, "energy_without_thermal_terms_by_ωB97M-V_kJ_per_mol": 10.9, "note": "By ωB97M-V, with the thermal terms, it lies under a neighbouring minimum, and so is no barrier from that side.", "centre": "Ge2", "centre's_charge": 1.98, "centre's_neighbours": [{"atoms": "Ge2–F7", "group": "FH, which leaves", "length_ang": 5.047, "bond_order": 0, "charge": -0.59, "hydrogen_bonds_accepted": 2}, {"atoms": "Ge2–F1", "group": "F", "length_ang": 1.769, "bond_order": 0.6, "charge": -0.56, "hydrogen_bonds_accepted": 1, "angle_from_the_leaving_atom": 86}, {"atoms": "Ge2–F3", "group": "F", "length_ang": 1.815, "bond_order": 0.54, "charge": -0.58, "hydrogen_bonds_accepted": 1, "angle_from_the_leaving_atom": 50}, {"atoms": "Ge2–F4", "group": "F", "length_ang": 1.77, "bond_order": 0.6, "charge": -0.56, "hydrogen_bonds_accepted": 1, "angle_from_the_leaving_atom": 50}, {"atoms": "Ge2–F5", "group": "F", "length_ang": 1.791, "bond_order": 0.58, "charge": -0.6, "hydrogen_bonds_accepted": 0, "angle_from_the_leaving_atom": 129}, {"atoms": "Ge2–F6", "group": "F", "length_ang": 1.76, "bond_order": 0.63, "charge": -0.57, "hydrogen_bonds_accepted": 0, "angle_from_the_leaving_atom": 134}], "other_changing_bonds": [{"atoms": "F7–H13", "length_ang": 1.106, "bond_order": 0.45}, {"atoms": "O9–H13", "length_ang": 1.254, "bond_order": 0.38}]}, "intermediate 1", "saddle 2", "the products' complex"], "barrier_at_25_C_kJ_per_mol": {"ωB97M-V": 76.9, "PBE0-D3(BJ)": 70.7, "r²SCAN-D4": 74.3, "LC-ωPBE-D3(BJ)": 80.1, "ωB97M-V in C-PCM": 72.7}}, "net_reaction": {"about": "That bond's reaction with the neutral reagent, between separate molecules in the continuum with no explicit water, each at 1 mol/L but for water, which is pure. Against eight measured equilibria, ωB97M-V's net reactions are 28 kJ/mol (109%) too favourable for the four in which HF replaces a borate's OH, and 6 (47%) off on average for the rest. Against the NBS tables (Wagman et al., J. Phys. Chem. Ref. Data 11, Suppl. 2, 1982), ωB97M-V in SMD hydrates a lone HF 14 kJ/mol (43%) too weakly, and a water 4 kJ/mol (16%) too strongly, which by itself makes the side with HF too high.", "smiles": "O + [F][Ge-2]([F])([F])([F])([F])[F] >> F + [OH][Ge-2]([F])([F])([F])([F])[F]", "free_energy_at_25_C_kJ_per_mol": {"ωB97M-V": 54.4, "PBE0-D3(BJ)": 54.1, "r²SCAN-D4": 56.9, "LC-ωPBE-D3(BJ)": 55.6, "CCSD(T)": 52.8, "ωB97M-V in C-PCM": 57.8}, "energy_without_thermal_terms_by_ωB97M-V_kJ_per_mol": 63.3}, "starts_in_the_search": 8497, "doubts": ["Some of these results are doubtful; see the notes after them."], "series": ["[MF₅–F]²⁻, in which what changes is the element M", "[GeF₅–F]²⁻ with each etchant"], "structures_ang": {"the separate cluster": ["F 0.625 0.496 -1.652", "Ge 0.000 0.000 0.000", "F -1.035 -1.297 -0.783", "F -0.625 -0.496 1.652", "F 1.379 -1.198 0.163", "F -1.380 1.198 -0.163", "F 1.035 1.297 0.783"], "the reactants' complex": ["F -0.608 -1.859 0.319", "Ge 0.261 -1.919 -1.308", "F 1.121 -3.435 -0.794", "F 1.624 -0.909 -0.576", "F -1.120 -2.880 -1.996", "F 1.121 -1.921 -2.909", "F -0.592 -0.351 -1.782", "O 1.804 1.727 -0.217", "O -2.086 1.378 -0.408", "O -0.101 -0.375 2.477", "O -0.251 1.894 1.302", "H 0.605 1.897 0.730", "H 1.797 0.758 -0.400", "H 2.650 1.904 0.223", "H -1.601 0.723 -0.964", "H -2.304 2.113 -1.003", "H -0.812 -0.547 3.114", "H -0.275 -0.980 1.717", "H -0.211 1.018 1.843", "H -1.022 1.764 0.633"], "saddle 1": ["F -1.377 -0.231 -0.133", "Ge -1.661 0.105 1.578", "F -1.461 -1.662 1.903", "F -0.774 0.443 3.069", "F -1.577 1.869 1.178", "F -3.387 0.119 1.907", "F 1.537 0.283 1.061", "O 1.500 0.838 -1.255", "O 0.816 -1.673 -2.032", "O 1.001 -2.398 0.647", "O -0.592 2.557 -1.357", "H 0.740 1.467 -1.382", "H 1.531 0.558 0.038", "H 1.235 -0.025 -1.672", "H 1.490 -2.148 -2.541", "H 0.866 -2.048 -1.118", "H 1.309 -1.500 0.889", "H 0.107 -2.429 1.034", "H -0.315 3.486 -1.336", "H -0.988 2.389 -0.478"], "intermediate 1": ["F 0.600 -0.718 -1.963", "Ge -0.607 -1.954 -1.575", "F 0.676 -3.203 -1.552", "F -1.883 -0.668 -1.585", "F -1.017 -2.329 0.106", "F -1.451 -2.794 -2.871", "F -0.205 3.056 -0.310", "O -1.793 1.370 0.277", "O 1.950 1.358 -0.524", "O 1.921 0.394 2.039", "O -0.731 -0.261 2.103", "H -1.887 0.741 -0.468", "H -0.908 2.321 -0.058", "H 2.002 0.725 1.107", "H 1.555 0.638 -1.049", "H 1.242 2.036 -0.480", "H 2.509 -0.375 2.086", "H 0.241 -0.065 2.114", "H -1.404 0.812 1.014", "H -0.810 -1.083 1.589"], "saddle 2": ["F 1.161 -0.856 -2.059", "Ge -0.170 -1.885 -1.483", "F 1.021 -3.173 -1.125", "F -1.256 -0.442 -1.655", "F -1.015 -2.265 0.024", "F -0.908 -2.728 -2.838", "F -0.318 3.127 -0.179", "O -1.849 1.360 0.313", "O 1.868 1.501 -0.607", "O 1.369 -0.562 1.133", "O -0.845 0.198 2.500", "H -1.711 0.689 -0.389", "H -1.001 2.365 0.044", "H 1.612 0.217 0.572", "H 1.622 0.933 -1.358", "H 1.123 2.131 -0.510", "H 2.177 -0.796 1.613", "H -0.008 -0.135 2.082", "H -1.540 0.919 1.157", "H -1.333 -0.596 2.765"], "the products' complex": ["F 1.690 -1.263 -2.811", "Ge 1.071 -1.542 -1.127", "F 2.696 -1.136 -0.430", "F -0.612 -1.777 -1.767", "F 1.452 -3.309 -1.218", "F 0.419 -1.766 0.589", "F -0.566 1.321 2.820", "O 1.522 1.666 1.098", "O 0.658 0.381 -1.002", "O -1.964 1.004 -0.972", "O -1.640 -0.300 1.432", "H 0.833 1.578 1.794", "H -1.057 0.611 2.227", "H 2.316 1.252 1.473", "H -0.313 0.599 -1.059", "H 1.016 0.852 -0.177", "H -2.176 1.951 -0.965", "H -2.534 0.613 -1.654", "H -0.914 -0.906 1.146", "H -1.897 0.171 0.603"], "saddle 3": ["F 1.834 -0.103 -0.663", "Ge 1.254 1.468 -1.239", "F -0.193 2.483 -1.421", "F 2.636 2.409 -1.777", "F 0.883 0.716 -2.821", "F 1.335 2.041 0.485", "F -1.229 -0.286 -0.256", "O 0.713 -1.756 2.506", "O -0.074 -2.691 0.064", "O -0.431 0.467 1.837", "O -2.726 1.109 -1.993", "H 0.505 -2.217 1.652", "H 1.681 -1.710 2.546", "H -0.857 0.128 0.847", "H -0.556 -1.859 -0.157", "H -0.758 -3.377 0.110", "H 0.073 -0.351 2.188", "H 0.251 1.134 1.599", "H -2.110 1.838 -2.162", "H -2.231 0.556 -1.346"], "intermediate 2": ["F 1.495 0.086 -0.973", "Ge 1.452 1.804 -1.355", "F -0.082 2.570 -1.795", "F 2.912 2.779 -1.222", "F 1.793 1.463 -3.081", "F 1.085 2.163 0.393", "F -2.064 -0.462 0.502", "O 1.038 -1.706 2.120", "O -0.621 -2.727 0.204", "O -0.380 0.470 1.859", "O -2.185 0.542 -2.011", "H 0.530 -2.201 1.426", "H 1.941 -1.631 1.774", "H -1.219 0.049 1.190", "H -1.247 -1.966 0.258", "H -1.140 -3.503 0.465", "H 0.244 -0.314 2.019", "H 0.135 1.128 1.334", "H -1.546 1.273 -2.013", "H -2.139 0.184 -1.096"], "saddle 4": ["F 1.998 1.036 -1.500", "Ge 0.378 1.538 -2.003", "F -0.083 -0.203 -2.225", "F -0.907 1.695 -0.796", "F 0.821 3.257 -1.762", "F 0.053 1.826 -3.708", "F -1.329 -1.804 1.373", "O -3.022 -0.048 0.054", "O 0.383 -2.025 -0.235", "O 0.071 0.349 2.452", "O 2.208 -0.500 0.932", "H -2.355 0.569 -0.292", "H -0.543 -1.932 0.605", "H -2.493 -0.703 0.551", "H 1.154 -1.534 0.185", "H 0.142 -1.469 -1.009", "H -0.514 -0.398 2.207", "H 0.167 0.291 3.414", "H 1.538 -0.097 1.536", "H 2.332 0.153 0.221"]}, "notes_on_the_results": {"doubts": ["For saddle 4: the surface is so flat that the vibrations don't confirm it as a saddle."]}, "run_times": ["search by a learned potential (OrbMol-v2) plus a model of solvation, 2 runs (13 to 20 atoms): 310 to 1,139 s each on 16 vCPUs (AMD EPYC, Intel Xeon).", "convergence of saddles, with the descents to their ends, by B3LYP-D4 in C-PCM water, in PySCF, 4 runs (20 atoms): 305 to 1,303 s each on 8 vCPUs (AMD EPYC, Intel Xeon).", "relaxation of the lowest candidates by B3LYP-D4 in C-PCM water, in PySCF, 5 runs (20 atoms): 55 to 483 s each on 8 vCPUs (AMD EPYC, Intel Xeon).", "vibrations by B3LYP-D4 in C-PCM water, in PySCF, 8 runs (20 atoms): 405 to 538 s each on 16 vCPUs (AMD EPYC, Intel Xeon).", "def2-TZVPD single points in PySCF, in four functionals in SMD water, and in ωB97M-V also in C-PCM and a vacuum, 14 runs (2 to 20 atoms): 11 to 933 s each on 4 vCPUs (AMD EPYC, Intel Xeon).", "search by a learned potential (OrbMol-v2) plus a model of solvation, 4 runs (2 to 8 atoms): 10 to 23 s each on 4 vCPUs (AMD EPYC).", "relaxation of the lowest candidates by B3LYP-D4 in C-PCM water, in PySCF, 5 runs (2 to 13 atoms): 12 to 121 s each on 4 vCPUs (AMD EPYC, Intel Xeon).", "vibrations by B3LYP-D4 in C-PCM water, in PySCF, 5 runs (2 to 13 atoms): 7 to 149 s each on 4 vCPUs (AMD EPYC, Intel Xeon)."]}